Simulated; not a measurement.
{"formula": "Zr5Cd3", "space_group": "P4/mmm", "property": "optical response and colour of a metal", "method": {"name": "r²SCAN", "program": "dft", "known_error": "In our tests on 21 metals, its reflectance near 633 nm missed the measured one by 4 percentage points in the median, but by 19 to 28 in copper, TiN and AuAl₂, and in an earlier test by 38 in VN."}, "notes": ["The spectrum is that of independent particles, without local fields or spin–orbit coupling. The free electrons' damping isn't calculated, but taken as 0.1 eV. The transitions between bands are smeared by 0.1 eV, and their lifetimes, which would smooth peaks and dips, are left out.", "A reflectance is a flat surface's at normal incidence, and the colour is that of its mirror reflection in daylight. They and ε are means over polarisations. The film is free-standing and has that mean ε, and the sunlight is AM1.5G. The sphere is far smaller than the wavelength, and a value for a range is a mean over photon energy.", "These are the figures of the magnetic order that is given, and can change much with that order. The plasma energy and colour can be far off if the moments are false.", "The lowest plasmon is taken as the first energy at which ε₁ rises through zero with an ε₂ under 2, or under 5 if that zero is sharp. The strongest peak of energy loss can lie far higher. Over 8 eV ε₁ often grazes zero, so the plasmon can be many eV wide, and another zero could have counted. Its energy hasn't been tested against measurement."], "caution": "The crystal's structure or ground state is in some doubt; see the notes after the results.", "values": {"unscreened_plasma_energy_of_free_electrons_eV": 3.75, "least_unscreened_plasma_energy_over_polarisations_eV": 2.3, "polarisation_of_plasmon_and_onset": "across c", "lowest_plasmon_eV": 13.08, "interband_onset_eV": null, "reflectance_percent": {"450 nm": 51, "550 nm": 54, "633 nm": 56, "650 nm": 57}, "permittivity_at_633_nm": {"ε1": -2.6, "ε2": 20}, "interband_ε2": {"0.5 eV": 67, "0.75 eV": 44, "1 eV": 34, "1.25 eV": 29, "1.5 eV": 26, "2 eV": 19, "3 eV": 15, "5 eV": 6.5}, "plasmonic_quality_−ε1/ε2_at_633_nm": 0.13, "colour_CIELAB": {"L*": 78, "a*": 1, "b*": 3, "C*": 3}, "sunlight_absorbed_by_an_opaque_piece_percent": 41, "daylight_through_a_10_nm_film_percent": 25, "width_of_hyperbolic_range_eV": 0.0, "absorption_of_a_small_sphere_in_water_um2_per_um3": {"400 to 700 nm": 16, "700 to 1350 nm": 5.3}, "mean_interband_ε2_from_800_to_2500_nm": 37}, "structure": {"cell": {"a": 3.128, "c": 18.074}, "sites": [["Zr", "1a", 0, 0, 0], ["Zr", "2g", 0, 0, 0.248], ["Zr", "2h", 0.5, 0.5, 0.3728], ["Cd", "1b", 0, 0, 0.5], ["Cd", "2h", 0.5, 0.5, 0.1214]], "relaxed_in": "r²SCAN", "starting_structure": "a calculated one from the Alexandria database"}, "ground_state": {"method": "r²SCAN", "program": "dft", "energy_above_hull_meV_per_atom": 0, "magnetic_order": "ferromagnetic", "kind_of_order_is_decided_in_this_method": false}, "notes_on_the_results": {"notes": ["The free electrons' plasma energy is 3.75 eV (4.3 across c and 2.3 along c). The plasmon is given for light polarised across c, where the crystal conducts best. That polarisation's ε₁ first rises through zero at 1.78 eV, but with an ε₂ of 19 that is too damped to count as a plasmon. The lowest zero that is sharp, or has little loss, is the plasmon at 13.08 eV.", "For light polarised across c, the ε₂ of the transitions between bands is already over 1 at 0.3 eV, the lowest energy that is looked at, so no onset is given. A clear window, in which it stays under 1 just above the plasmon, is looked for only where the plasmon lies under 5 eV.", "At 633 nm, by axis, ε is 1.2 + 19i across c and −10 + 21i along c. Depending on the polarisation, it reflects 52% across c and 65% along c, a contrast of 13 points.", "The absorption of a small sphere of it in water has no strong, clear peak between 0.5 and 5 eV, but rises to 77 μm² per μm³ by 5 eV. The sphere's plasmon needs ε₁ near −3.5 and a small ε₂.", "From 1.79 eV to 2.71 eV, ε₁ is negative for one polarisation and positive for another, and that is the widest of several such stretches. But to count as hyperbolic it has to be larger in size than ε₂ in both, and no such range is 0.05 eV wide. Within that stretch it comes nearest at 2.56 eV, where ε is 1.4 + 18i across c and −3.8 + 13i along c.", "The remaining notes are on the crystal's structure and ground state.", "The magnetic order is undecided, since the lowest states are too close to rank with confidence. DFT often gives a metal weak moments that the real one lacks, so this one's may not be real."]}, "run_times": {"this_property": ["r²SCAN single point with independent-particle optics (8 atoms, 484 k-points, 242-point k-mesh for the optics, 139 bands, k·p interpolation between the k-points, spin-polarised): 77 s on 4 vCPUs (AMD EPYC)."]}}